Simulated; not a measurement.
{"formula": "Ce5CuSn3", "space_group": "P6_3/mcm", "property": "a calculation that gave no result", "of": {"calculation": "magnetocrystalline anisotropy", "settings": {"functional": "r2SCAN", "self-consistent": false}}, "method": {"name": "magnetocrystalline anisotropy, for the crystal as relaxed in r²SCAN", "program": "dft"}, "notes": ["The remaining notes are on the crystal's structure and ground state.", "r²SCAN leaves the 4f electron of trivalent Ce at the Fermi level, which can make an insulator a metal. A partly filled 4f shell has several states in r²SCAN, and a calculation can end in one that is up to 0.1 eV per atom above the lowest.", "r²SCAN can give a metal moments that are too large, or that the real one lacks, and can choose the wrong order."], "structure": {"cell": {"a": 9.583, "c": 6.6}, "sites": [["Ce", "4d", "1/3", "2/3", 0], ["Ce", "6g", 0.2698, 0, 0.25], ["Cu", "2b", 0, 0, 0], ["Sn", "6g", 0.622, 0, 0.25]], "relaxed_in": "r²SCAN", "starting_structure": "a calculated one from the Materials Project"}, "ground_state": {"method": "r²SCAN", "program": "dft", "energy_above_hull_meV_per_atom": 48, "magnetic_order": "ferromagnetic"}, "notes_on_the_results": {"notes": ["The anisotropy is not settled, since the spins' response to spin–orbit coupling could not be solved."]}, "run_times": {"this_calculation": ["r²SCAN single point with force-theorem magnetic anisotropy, stopped by an error (18 atoms, 96 k-points, spin-polarised): 3.6 min on 16 vCPUs (AMD EPYC)."]}}